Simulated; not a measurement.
{"formula": "TmNiB4", "space_group": "Pbam", "property": "electric field gradients and quadrupole couplings", "method": {"name": "r²SCAN", "program": "our DFT code", "known_error": "In our tests on 74 crystals, 83 quadrupole couplings of various elements lay typically 10% from the measured ones, and within 25% four times in five, though small ones can be far off."}, "notes": ["The gradients are for atoms at rest. Vzz is the tensor's principal value of largest size. A coupling is the size of eQVzz/h, for the isotope's tabulated quadrupole moment Q (Stone, IAEA, INDC(NDS)-0833, 2021). A site's number counts its element's sites in the structure's order.", "The gradient at Ni is less sure than the known error says. In our repeats of gradients over 0.3 × 10²¹ V/m² that passed our other checks, our DFT code's and VASP's sizes differed by over a quarter at 17 of 48 sites of Ni and 12 of 44 of Ir, against 4% of all others.", "In our tests on five metals of lanthanides with 4f in the core, each relaxed in both codes, our DFT code's and VASP's gradients at atoms other than the lanthanide and Pt differed by up to a quarter, and small ones and their asymmetries by more.", "Any hyperfine field from the 4f moments of Tm is left out.", "The remaining notes are on the crystal's structure and ground state.", "A real form can lie above another if it is made at high pressure or temperature. DFT can also misrank two forms, as r²SCAN puts rutile above anatase, and hcp Co above bcc.", "Tm is calculated as trivalent, with its 4f electrons held in the core, so their moment and levels are left out. Its PAW file is pslibrary's, regenerated with an added f projector that was set by agreement with VASP."], "caution": "Some of these results are doubtful; see the notes after them.", "structure": {"cell": {"a": 5.855, "b": 11.356, "c": 3.364}, "sites": [["Tm", "4g", 0.1271, 0.1502, 0], ["Ni", "4g", 0.1336, 0.4117, 0], ["B", "4h", 0.0217, 0.6914, 0.5], ["B", "4h", 0.1136, 0.5473, 0.5], ["B", "4h", 0.1373, 0.967, 0.5], ["B", "4h", 0.2148, 0.8148, 0.5]], "relaxed_in": "r²SCAN", "starting_structure": "a calculated one from the Materials Project"}, "values": {"sites": {"Tm": {"Vzz_1e21_V_per_m2": null}, "Ni": {"Vzz_1e21_V_per_m2": 2.93, "asymmetry": 0.3, "isotope": "61Ni", "quadrupole_coupling_size_MHz": 11.5, "highest_NQR_line_MHz": 5.82}, "B1": {"Vzz_1e21_V_per_m2": 1.1, "asymmetry": 0.53, "Vzz_axis": "along c", "isotope": "11B", "quadrupole_coupling_size_MHz": 1.08, "highest_NQR_line_MHz": 0.566}, "B2": {"Vzz_1e21_V_per_m2": 1.5, "asymmetry": 0.02, "Vzz_axis": "along c", "isotope": "11B", "quadrupole_coupling_size_MHz": 1.47, "highest_NQR_line_MHz": 0.737}, "B3": {"Vzz_1e21_V_per_m2": 1.15, "asymmetry": 0.41, "Vzz_axis": "along c", "isotope": "11B", "quadrupole_coupling_size_MHz": 1.13, "highest_NQR_line_MHz": 0.581}, "B4": {"Vzz_1e21_V_per_m2": 1.07, "asymmetry": 0.25, "Vzz_axis": "along c", "isotope": "11B", "quadrupole_coupling_size_MHz": 1.05, "highest_NQR_line_MHz": 0.532}}}, "ground_state": {"method": "r²SCAN", "program": "our DFT code", "energy_above_hull_meV_per_atom": 24, "magnetic_order_without_4f_moments": "none"}, "notes_on_the_results": {"notes": ["In 10²¹ V/m², Vzz comes out as +2.42 (asymmetry 0.54) at Tm. That isn't given as a value, since the 4f electrons are frozen as a round shell, which leaves out their own gradient.", "By Löwdin's projections, B1's p orbital along the axis of Vzz holds 0.85 electrons, and the two across it 0.89 each on average; B2's p orbital along the axis of Vzz holds 0.84 electrons, and the two across it 0.90 each on average; B3's p orbital along the axis of Vzz holds 0.84 electrons, and the two across it 0.89 each on average. These counts move charge from anions to cations, so they compare only between sites with like neighbours, and to about 0.03 electron. In our tests an imbalance of under 0.2 electron followed the gradient poorly.", "At Ni, a coarser mesh of k-points may change the gradient by up to a quarter, or by 0.04 × 10²¹ V/m² where it is small.", "The remaining notes are on the crystal's structure and ground state.", "The crystal lies 24 meV per atom above another structure of this formula, one built by analogy with a form of ErNiB₄, in space group I4/mmm."]}, "run_times": {"this_property": ["Our DFT code, r²SCAN single point with electric field gradients, 2 runs (24 atoms): 16 s (396 k-points) and 24 s (832 k-points) on 16 vCPUs (AMD EPYC).", "Our DFT code, r²SCAN single point (24 atoms, 396 k-points): 31 s on 16 vCPUs (AMD EPYC).", "Together these used 19 vCPU-minutes."]}}